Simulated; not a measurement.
{"formula": "TaMn2Al5", "space_group": "I4/mmm", "property": "magnetic ground state among collinear orders", "method": {"name": "r²SCAN", "program": "dft", "known_error": "On metals of V to Ni other than oxides and halides in our tests, it told rightly whether a magnet has a net moment or is an antiferromagnet in 82 of 96, made strong magnets' net moments 14% too large on average, and gave moments to 13 of 22 that have no magnetic order. Its competing phases and elements may have used any of our builds. Put on one zero, their energies agreed within 0.13 meV per atom in nine of ten, but about one magnetic run in fifty ended in another state."}, "notes": ["The moments are spins alone, and a site's is that within a sphere whose radius is about 0.4 of its atom's shortest bond.", "A label such as Al2 counts that element's sites, in the structure's order.", "The values with spin–orbit coupling rest on a further run, with no atom moved and the spins started along c. All the others leave it out.", "Moments that are too large can reverse the polarisation's sign, as they do in iron.", "In our tests r²SCAN made most magnetic metals' net moments too large, a few by over half. A weak moment can be several times too large, and even a large one may not be real."], "caution": "Some of these results are doubtful; see the notes after them.", "structure": {"cell": {"a": 3.889, "c": 15.355}, "sites": [["Ta", "2a", 0, 0, 0], ["Mn", "4e", 0, 0, 0.2457], ["Al", "2b", 0, 0, 0.5], ["Al", "8g", 0, 0.5, 0.136]], "relaxed_in": "r²SCAN", "starting_structure": "a calculated one from the Alexandria database"}, "values": {"magnetic_order": "ferromagnetic", "kind_of_order_is_decided_in_this_method": true, "net_moment_μB_per_formula_unit": 5.04, "magnetisation_T": 0.51, "site_moments_μB": {"Ta": -0.09, "Mn": 2.76, "Al2": -0.07}, "spin_polarisation_at_fermi_level_percent": -19, "with_spin_orbit": {"sizes_of_spin_moments_μB": {"Mn": 2.79}, "net_spin_moment_μB_per_formula_unit": 5.16}, "without_it_on_the_same_k_points": {"sizes_of_spin_moments_μB": {"Mn": 2.79}, "net_spin_moment_μB_per_formula_unit": 5.16}, "list_of_orders": [{"order": "parallel spins", "energy_meV_per_magnetic_atom": 0}, {"order": "spins opposed in none of the Mn–Mn pairs at 2.75 Å and half at 7.55 Å", "energy_meV_per_magnetic_atom": 10.2}, {"order": "spins opposed in none of the Mn–Mn pairs at 2.75 Å and all at 7.55 Å", "energy_meV_per_magnetic_atom": 22}, {"order": "spins opposed in 1/4 of the Mn–Mn pairs at 2.75 Å and none at 7.55 Å", "energy_meV_per_magnetic_atom": 89}, {"order": "spins opposed in all of the Mn–Mn pairs at 2.75 Å and none at 7.55 Å", "energy_meV_per_magnetic_atom": 274}]}, "ground_state": {"method": "r²SCAN", "program": "dft", "energy_above_hull_meV_per_atom": 38}, "notes_on_the_results": {"notes": ["By their coarse meshes of k-points, the list's energies can be several meV off.", "The polarisation is averaged over about 0.1 eV, and is negative since it favours the minority spin.", "This is the lowest state found from 12 collinear starts. The list's distances and energies, per Mn, are from rougher runs with fewer k-points, on the structure relaxed from parallel spins. With the two compared states relaxed and with the full k-points, the best other state of short period (spins opposed in none of the pairs at 2.75 Å and all at 7.55 Å) lies 21 meV per Mn higher. An order that turns over less often, as with two layers up and two down, or unevenly, as with one spin in four, lies closer to parallel spins, at +8.4 meV per Mn with the full k-points, but isn't counted as the best other state. The list leaves out further states, from +102 up."]}}